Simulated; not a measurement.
{"material": "amorphous Nb₆₆Si₂₁Hf₁₃ oxide", "family": "optical oxide films and glasses", "design": {"base": "Nb", "second": "Hf", "second_percent": 13, "third": "Si", "third_percent": 21, "fourth": null, "fourth_percent": 0}, "nominal_atomic_percent": {"Hf": 3.9, "Nb": 19.82, "O": 69.97, "Si": 6.31}, "method": "One cell of this glass, which learned potentials quenched from the melt and DFT then relaxed. One cell's values scatter about the glass's. Springs kept the hot anions from pairing. So fast a quench leaves more disorder than a real glass has, and the composition may really crystallise or unmix. VASP then calculated the cells in r²SCAN+rVV10 at one k-point, without spin. A cell counts as relaxed if no force is over 0.15 eV/Å. A learned potential proposes how the ions follow a strain or a field, and directions in which it slides are pinned. That can leave one cell's modulus a fifth too high. The moduli are Voigt's averages, an upper bound. Neighbours are counted within 1.32 times the cation's usual distance to its three nearest anions, and their means are over the cations. The mean bond length averages each kind of bond's median. The formation energy is from the elements' crystals and molecules, whose runs had their own cutoff and k-meshes, with no correction. The electrons' responses are plain r²SCAN's. The spectrum is of independent electrons on a finer mesh, with the empty bands raised by HSE06's shift. Tauc's line is fitted where α is 30,000 to 200,000 per cm, and no gap is given where it ends well below the cells' lowest transitions. The index is at 633 nm, from ε∞ in a finite field, with that spectrum's dispersion.", "check_against_measurements": {"summary": "Against measurements on dense films and bulk glasses of oxides and oxynitrides, this method's mean error, and its root-mean-square error in a change, were: density 1% low and 5% (45 cases); Young's modulus 18% low and 21% (29 cases); index 1% high and 3% (34 cases); dielectric constant κ 3% low and 37% (76 cases); Tauc gap 13% low and 23% (31 cases, and 1 with no value). Over amorphous materials of all sorts, they were 1% high and 2% for 50 bond lengths, and 1% high and 13% for 53 coordination numbers. No formation energy or thermal conductivity was compared.", "properties": {"density": {"bar": "met", "least_change_taken_as_resolved": "12%"}, "Young's modulus": {"bar": "missed, with an error in a change of 21% (23% among films), against a bar of 11% and 64% for predicting no change", "least_change_taken_as_resolved": "26%"}, "refractive index": {"bar": "missed, with an error in a change of 4.1% among films, against a bar of 3.5% and 19% for predicting no change", "least_change_taken_as_resolved": "7%"}, "dielectric constant κ": {"bar": "missed, with an error in a change of 37% (45% among films), against a bar of 15% and 90% for predicting no change", "least_change_taken_as_resolved": "57%"}, "Tauc gap": {"bar": "missed, with an error in a change of 23%, against a bar of 9% and 39% for predicting no change", "least_change_taken_as_resolved": "26%"}, "mean bond length": {"bar": "missed, with an error in a change of 2.7% among films, against a bar of 2% and 22% for predicting no change", "least_change_taken_as_resolved": "4%"}, "mean coordination number": {"bar": "missed, with an error in a change of 13% (15% among films), against a bar of 10% and 69% for predicting no change", "least_change_taken_as_resolved": "17%"}}}, "atoms_in_the_cell": {"Hf": 4, "Nb": 20, "O": 70, "Si": 6}, "density_g_per_cm3": 4.325, "youngs_modulus_gpa": 73.866, "mean_coordination": 5.233, "mean_bond_length_angstrom": 1.92, "formation_energy_ev_per_atom": -2.961, "static_dielectric_constant": 14.288, "refractive_index": 1.989, "tauc_gap_ev": 4.17, "bulk_modulus_gpa": 50.119, "shear_modulus_gpa": 29.443, "electronic_dielectric_constant": 3.779, "hse06_gap_between_levels_at_gamma_ev": 4.439, "failures": [], "structure_from_the_learned_potential": {"cubic_cell_side_angstrom": 11.385, "positions_angstrom": {"Hf": [[9.638, 1.317, 11.3], [0.864, 4.398, 4.457], [4.719, 8.944, 1.27], [6.892, 8.0, 3.572]], "Nb": [[5.117, 9.928, 8.01], [0.889, 6.431, 9.755], [4.903, 10.877, 4.775], [6.006, 2.429, 10.742], [3.395, 4.457, 0.021], [5.945, 6.656, 6.819], [5.135, 2.273, 3.038], [3.143, 6.687, 2.879], [10.38, 8.929, 3.921], [7.403, 4.061, 5.179], [11.049, 8.848, 7.519], [6.526, 6.187, 10.621], [7.712, 11.024, 2.528], [1.603, 2.04, 1.68], [10.654, 1.02, 3.417], [9.338, 5.971, 2.717], [3.436, 0.48, 10.492], [2.287, 10.037, 3.482], [2.495, 6.907, 6.494], [4.692, 4.137, 8.035]], "O": [[8.518, 11.251, 0.935], [7.842, 2.472, 5.603], [6.027, 9.463, 4.767], [10.515, 5.63, 4.432], [3.871, 2.438, 11.063], [5.113, 7.529, 2.747], [10.615, 5.563, 10.065], [2.758, 8.388, 2.045], [3.52, 4.442, 9.432], [10.435, 9.388, 5.779], [7.822, 6.874, 2.149], [7.809, 7.542, 10.044], [3.359, 2.411, 2.441], [1.274, 5.885, 5.762], [5.449, 4.5, 11.227], [4.174, 1.46, 4.776], [11.382, 3.446, 5.972], [1.504, 0.276, 3.17], [5.765, 3.7, 3.955], [3.948, 10.363, 0.104], [8.345, 4.555, 3.543], [7.404, 7.677, 7.444], [6.146, 4.664, 6.683], [1.921, 0.842, 9.371], [1.541, 8.419, 6.927], [0.946, 8.839, 4.008], [5.295, 11.198, 6.664], [6.488, 9.63, 1.927], [10.433, 7.039, 6.878], [11.275, 1.682, 7.891], [6.752, 9.685, 8.933], [11.022, 1.39, 1.435], [0.362, 10.536, 7.98], [1.845, 1.503, 6.124], [0.398, 8.132, 9.376], [10.839, 0.992, 5.289], [10.596, 10.564, 2.989], [9.359, 9.123, 8.469], [8.608, 5.225, 6.203], [10.058, 5.132, 1.226], [8.884, 7.418, 4.649], [4.719, 8.268, 7.214], [8.825, 1.183, 3.239], [1.745, 6.037, 8.238], [8.406, 9.598, 3.538], [3.694, 10.433, 8.959], [5.993, 2.23, 1.406], [5.878, 5.968, 8.916], [3.93, 2.763, 7.042], [10.732, 0.356, 10.056], [7.743, 1.895, 10.753], [5.328, 0.803, 10.032], [3.107, 10.251, 5.166], [0.471, 2.699, 3.302], [5.993, 3.214, 8.981], [8.08, 5.028, 10.914], [2.714, 3.685, 4.877], [2.113, 0.673, 0.58], [5.384, 7.477, 0.004], [1.728, 3.551, 0.629], [6.302, 6.688, 5.034], [1.582, 5.754, 3.045], [10.431, 7.614, 2.594], [4.132, 10.367, 2.907], [3.822, 5.306, 1.693], [10.055, 3.179, 10.889], [4.084, 5.847, 7.082], [6.158, 0.566, 3.5], [2.231, 6.017, 11.056], [3.344, 7.116, 4.708]], "Si": [[3.129, 2.369, 5.677], [9.645, 6.322, 5.684], [9.664, 4.708, 11.062], [0.277, 1.934, 6.355], [7.916, 8.519, 8.77], [0.413, 0.498, 8.861]]}}, "structure_relaxed_by_dft": {"cubic_cell_side_angstrom": 11.402, "positions_angstrom": {"Hf": [[9.658, 1.308, 11.313], [0.882, 4.404, 4.444], [4.736, 8.96, 1.277], [6.907, 8.01, 3.591]], "Nb": [[5.117, 9.935, 8.04], [0.907, 6.429, 9.774], [4.885, 10.889, 4.771], [6.02, 2.436, 10.747], [3.402, 4.464, 0.046], [5.963, 6.666, 6.845], [5.164, 2.28, 3.038], [3.162, 6.705, 2.884], [10.368, 8.932, 3.941], [7.395, 4.072, 5.188], [11.073, 8.854, 7.542], [6.532, 6.19, 10.638], [7.717, 11.036, 2.536], [1.617, 2.037, 1.696], [10.656, 1.02, 3.41], [9.351, 5.981, 2.724], [3.435, 0.486, 10.512], [2.277, 10.042, 3.464], [2.502, 6.911, 6.502], [4.69, 4.156, 8.061]], "O": [[8.519, 11.277, 0.945], [7.816, 2.465, 5.585], [6.044, 9.494, 4.767], [10.535, 5.637, 4.433], [3.88, 2.448, 11.091], [5.119, 7.549, 2.756], [10.651, 5.56, 10.089], [2.768, 8.407, 2.043], [3.525, 4.452, 9.461], [10.468, 9.393, 5.788], [7.837, 6.894, 2.156], [7.798, 7.558, 10.064], [3.371, 2.368, 2.444], [1.287, 5.895, 5.756], [5.463, 4.528, 11.24], [4.197, 1.465, 4.79], [0.024, 3.472, 5.975], [1.495, 0.271, 3.136], [5.763, 3.723, 3.953], [3.979, 10.441, 0.17], [8.353, 4.575, 3.561], [7.424, 7.682, 7.462], [6.148, 4.681, 6.686], [1.945, 0.843, 9.348], [1.54, 8.414, 6.947], [0.936, 8.859, 3.996], [5.239, 11.191, 6.68], [6.503, 9.645, 1.932], [10.458, 7.041, 6.883], [11.302, 1.69, 7.888], [6.774, 9.713, 8.933], [11.006, 1.4, 1.446], [0.354, 10.549, 7.988], [1.854, 1.505, 6.119], [0.428, 8.131, 9.395], [10.853, 1.021, 5.28], [10.598, 10.58, 3.019], [9.388, 9.113, 8.494], [8.62, 5.223, 6.21], [10.072, 5.13, 1.235], [8.896, 7.42, 4.66], [4.738, 8.275, 7.222], [8.818, 1.174, 3.257], [1.752, 6.039, 8.248], [8.418, 9.595, 3.551], [3.706, 10.397, 9.039], [6.0, 2.266, 1.399], [5.889, 5.978, 8.913], [3.922, 2.79, 7.058], [10.777, 0.37, 10.071], [7.751, 1.891, 10.772], [5.332, 0.81, 10.039], [3.093, 10.262, 5.157], [0.479, 2.707, 3.295], [6.014, 3.241, 8.993], [8.101, 5.051, 10.924], [2.725, 3.686, 4.864], [2.052, 0.696, 0.525], [5.383, 7.487, 0.004], [1.738, 3.563, 0.651], [6.321, 6.711, 5.051], [1.593, 5.783, 3.05], [10.448, 7.62, 2.606], [4.139, 10.382, 2.918], [3.835, 5.276, 1.725], [10.055, 3.174, 10.912], [4.089, 5.85, 7.085], [6.156, 0.564, 3.487], [2.256, 6.031, 11.082], [3.34, 7.141, 4.71]], "Si": [[3.142, 2.373, 5.681], [9.664, 6.318, 5.694], [9.684, 4.712, 11.084], [0.288, 1.949, 6.351], [7.926, 8.533, 8.79], [0.426, 0.507, 8.858]]}}, "run_times": ["melt and quench on the learned potential PET-MAD-S 1.6 (with VASP's single points, to correct its pressure), 6 runs (100 to 103 atoms): 6,736 to 10,762 s each on 4 vCPUs (AMD EPYC).", "r²SCAN+rVV10 relaxation in VASP, 6 runs (100 to 103 atoms): 312 to 1,017 s each on 16 vCPUs (AMD EPYC, Intel Xeon).", "r²SCAN response to a field in VASP, 4 runs (100 to 103 atoms): 2,082 to 4,072 s each on 16 vCPUs (AMD EPYC, Intel Xeon).", "r²SCAN+rVV10 force constants in VASP, 4 runs (100 to 103 atoms): 574 to 943 s each on 16 vCPUs (AMD EPYC).", "r²SCAN+rVV10 elastic constants in VASP, 6 runs (100 to 103 atoms): 950 to 1,982 s each on 16 vCPUs (AMD EPYC).", "HSE06 levels in VASP, 4 runs (100 to 103 atoms): 227 to 317 s each on 16 vCPUs (AMD EPYC, Intel Xeon).", "r²SCAN optical spectrum in VASP, 4 runs (100 to 103 atoms): 874 to 988 s each on 16 vCPUs (AMD EPYC, Intel Xeon).", "r²SCAN response to a field in VASP (again, by damped steps, as the Born charges had missed their sum rule), 3 runs (100 to 103 atoms): 3,549 to 6,747 s each on 16 vCPUs (AMD EPYC, Intel Xeon)."]}